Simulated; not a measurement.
{"formula": "RbAuTe2", "space_group": "P4/mbm", "property": "spin–orbit splittings at the band edges", "method": {"name": "r²SCAN with spin–orbit coupling", "program": "dft", "known_error": "In our tests on 11 semiconductors with no atom heavier than tellurium, r²SCAN's split-off energies were typically 5% under the measured ones (in Carrier and Wei, arXiv:cond-mat/0403409), while its gaps are usually too narrow, and its spin splittings have had only one test against measurement (Sakano et al., arXiv:1205.3005)."}, "notes": ["The bands, and so the gap, were made self-consistent with spin–orbit coupling, with no atom moved.", "The crystal has an inversion, which with time reversal keeps every level twofold, so no band's spins are split.", "Coordinates of k are in the reciprocal axes of the conventional cell.", "The remaining notes are on the crystal's structure and ground state.", "Without spin–orbit coupling, a narrow gap in r²SCAN+rVV10 of a compound of Sb, Te, Hg or Tl can be too wide as well as too narrow.", "With spin–orbit coupling a gap in r²SCAN+rVV10 is usually too narrow, so it needn't be nearer the real one than the gap without."], "values": {"r²SCAN_gap_without_the_coupling_eV": 0.98, "r²SCAN_gap_with_the_coupling_eV": 0.82, "valence_top_at": "Γ", "conduction_bottom_at": "near k = (0.38, 0.38, 0.22)", "valence_spin_splitting_meV": 0, "valence_spin_splitting_coefficient_α_eV_Å": 0, "conduction_spin_splitting_meV": 0, "conduction_spin_splitting_coefficient_α_eV_Å": 0}, "structure": {"cell": {"a": 8.331, "c": 4.004}, "sites": [["Rb", "2a", 0, 0, 0], ["Au", "2d", 0, 0.5, 0], ["Te", "4h", 0.1499, 0.6499, 0.5]], "relaxed_in": "r²SCAN+rVV10", "starting_structure": "a calculated one from the Alexandria database"}, "ground_state": {"method": "r²SCAN+rVV10", "program": "dft", "energy_above_hull_meV_per_atom": 0, "magnetic_order": "none"}, "notes_on_the_results": {"notes": ["Without the coupling, the valence edge at Γ has three levels within 74 meV. With it, the second pair of levels there lies 168 meV lower than the first, and the third 225 meV lower. The closest fit to one threefold level has a split-off energy of 186 meV, with the reverse of the coupling's sign in p orbitals. That doesn't count as a value, since without the coupling another level lies 534 meV lower, and the coupling here may be strong enough to mingle the two.", "Without the coupling, the conduction edge isn't a threefold level that lies clear of the other bands, so it gets no split-off energy."]}, "run_times": {"this_property": ["r²SCAN single point, 2 runs (8 atoms): 12 s (32 k-points) and 16 s (160 k-points) on 4 vCPUs (Intel Xeon).", "r²SCAN single point with band energies, 3 runs (8 atoms, 80 k-points): from 16 s (bands at 15 k-points) to 22 s (bands at 73 k-points) on 4 vCPUs (Intel Xeon), summing to 56 s.", "r²SCAN+SOC single point with band energies (8 atoms, 72 k-points, with a search for the band edges over many further k-points): 9 s on 16 vCPUs (Intel Xeon).", "Together these used 8.0 vCPU-minutes."]}}